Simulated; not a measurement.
{"formula": "C17H14S", "space_group": "P-1", "property": "refractive index and optical absorption", "method": {"name": "r²SCAN+rVV10 by independent particles, moved to HSE06's gap, without excitons, local fields, phonons or spin–orbit coupling", "program": "dft", "known_error": "In our tests on three crystals of molecules or rare-gas atoms the refractive index was 6 to 9% too high, partly because their relaxed cells are denser than the measured ones."}, "notes": ["Local fields, which are strong in a molecule or a molecular ion, would lower the index most along its bonds, and can halve the birefringence.", "The onsets rest on HSE06's gap, which is too narrow in such crystals, and leave out excitons, which lower a real edge and so take back much of that error, or reverse it. In our two tests, that gap lay 0.3 and 0.4 eV above the measured edge of absorption.", "Coordinates of k are in the reciprocal axes of the conventional cell.", "The remaining notes are on the crystal's structure and ground state.", "In a crystal of molecules, the gap in r²SCAN+rVV10 was typically 35 to 45% narrower than by G₀W₀ in our tests."], "values": {"refractive_index_at_long_wavelengths": 1.87, "electronic_permittivity": 3.49, "refractive_index_at_589_nm": 1.93, "refractive_index_at_589_nm_by_polarisation": {"at 57° from a": 1.74, "at 36° from c": 1.89, "at 32° from b": 2.14}, "birefringence_at_long_wavelengths": 0.337, "birefringence_at_589_nm": 0.397, "abbe_number": 19, "onset_of_direct_absorption_at_1_per_μm_eV": 4.18, "onset_above_band_gap_eV": 0.18, "onset_of_direct_absorption_at_10_per_μm_eV": 4.23, "direct_absorption_at_589_nm_per_μm": 0, "efficiency_of_an_ideal_solar_cell_0.5_μm_thick_by_direct_absorption_percent": 0.0}, "structure": {"cell": {"a": 8.063, "b": 8.231, "c": 10.37, "alpha": 105.56, "beta": 106.11, "gamma": 104.19}, "sites": [["C", "2i", 0.0219, 0.2324, 0.4457], ["C", "2i", 0.0542, 0.0329, 0.2452], ["C", "2i", 0.0748, 0.9263, 0.8487], ["C", "2i", 0.1036, 0.1126, 0.3931], ["C", "2i", 0.106, 0.7251, 0.6484], ["C", "2i", 0.1546, 0.8032, 0.7969], ["C", "2i", 0.1658, 0.6101, 0.9525], ["C", "2i", 0.1864, 0.4271, 0.8859], ["C", "2i", 0.2794, 0.7507, 0.9044], ["C", "2i", 0.3201, 0.5681, 0.3332], ["C", "2i", 0.3409, 0.4763, 0.8347], ["C", "2i", 0.3358, 0.7473, 0.3628], ["C", "2i", 0.3909, 0.6513, 0.8468], ["C", "2i", 0.4285, 0.2011, 0.7394], ["C", "2i", 0.4319, 0.5051, 0.2668], ["C", "2i", 0.4407, 0.3811, 0.7701], ["C", "2i", 0.4599, 0.8615, 0.3264], ["H", "2i", 0.0222, 0.6016, 0.9188], ["H", "2i", 0.06, 0.2946, 0.5611], ["H", "2i", 0.0606, 0.3326, 0.7962], ["H", "2i", 0.1152, 0.9903, 0.9641], ["H", "2i", 0.1168, 0.9389, 0.203], ["H", "2i", 0.1676, 0.63, 0.6062], ["H", "2i", 0.205, 0.0827, 0.4674], ["H", "2i", 0.2155, 0.3614, 0.9642], ["H", "2i", 0.2208, 0.6541, 0.0694], ["H", "2i", 0.2246, 0.4799, 0.3617], ["H", "2i", 0.2518, 0.7996, 0.4163], ["H", "2i", 0.3312, 0.1123, 0.7663], ["H", "2i", 0.366, 0.8727, 0.9989], ["H", "2i", 0.4695, 1.0009, 0.3512], ["S", "2i", 0.439, 0.2873, 0.2197]], "relaxed_in": "r²SCAN+rVV10", "starting_structure": "a measured one from the Crystallography Open Database"}, "ground_state": {"method": "r²SCAN+rVV10", "program": "dft", "energy_above_hull_meV_per_atom": 143, "magnetic_order": "none"}, "notes_on_the_results": {"notes": ["Every transition is moved up by 0.71 eV, which makes the least direct gap 4.18 eV, as in HSE06. The band gap in HSE06 is 4.00 eV, and without phonons nothing is absorbed between the two.", "The transition across r²SCAN+rVV10's least direct gap, at a point near k = (0.34, −0.47, 0.53), is weak: its Kane energy 2|p|²/m is 0.30 eV, as a mean over polarisations. The first transition at that point whose mean Kane energy is 1 eV or more lies 0.23 eV higher. But absorption is strong just above that gap, so the transition across the least direct gap doesn't describe the edge.", "Some polarisation reaches 1 per μm at 4.18 eV, and at 4.37 eV all of them do, a spread of 0.20 eV. The first polarisation lies at 22° from b and the last at 51° from c, 89° apart.", "Up to 11 eV, the mean ε₂, smoothed by 0.1 eV, has peaks of 3.6 at 4.4 eV, 4.3 at 5.1 eV, 4.5 at 6.1 eV and 1.6 at 8.2 eV."]}, "run_times": {"this_property": ["HSE06 single point with band energies (64 atoms, 12 k-points, bands at 7 k-points): 23 s on 32 vCPUs (AMD EPYC).", "r²SCAN+rVV10 single point with independent-particle optics (64 atoms, 36 k-points, 237 bands, k·p interpolation between the k-points): 47 s on 16 vCPUs (AMD EPYC).", "r²SCAN+rVV10 single point with independent-particle optics (64 atoms, 36 k-points, 1 k-point for the optics, 88 empty bands): 40 s on 16 vCPUs (Intel Xeon).", "Together these used 35 vCPU-minutes."]}}